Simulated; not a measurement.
{"formula": "AlV2O4", "space_group": "I4_1/amd", "property": "core-level binding energy in X-ray photoemission", "of": {"line": "O 1s"}, "method": {"name": "r²SCAN+U (U = 1 eV on V) without the valence electrons' spin–orbit coupling, with a core electron lifted to the Fermi level on one atom in a supercell of 56 atoms, and the valence electrons relaxed (ΔSCF)", "program": "dft", "known_error": "We have set no line with a U against a measurement. Without one, r²SCAN's own energies in crystals with a gap were usually too high, by up to 1.3 eV for a 1s line and 3.8 for others."}, "notes": ["The spins were started in the crystal's antiferromagnetic order.", "The energies are the calculation's own, with no measured line to set their scale. In the supercell, the DFT code's search for a lower state of the electrons was off. Satellites, vibrations and surfaces are left out.", "The remaining notes are on the crystal's structure and ground state.", "r²SCAN+U can choose the wrong magnetic order, or give one to a crystal that really has none."], "caution": "Some of these results are doubtful; see the notes after them.", "values": {"binding_energy_from_the_fermi_level_eV": 530.62, "counted_from": "the Fermi level"}, "structure": {"origin_choice": 2, "cell": {"a": 5.807, "c": 8.381}, "sites": [["Al", "4a", 0, 0.75, 0.125], ["V", "8d", 0, 0, 0.5], ["O", "16h", 0, -0.0014, 0.2494]], "relaxed_in": "r²SCAN+U (U = 1 eV on V)", "starting_structure": "a calculated one from the Materials Project"}, "ground_state": {"method": "r²SCAN+U", "program": "dft", "energy_above_hull_meV_per_atom": 0, "magnetic_order": "antiferromagnetic"}, "notes_on_the_results": {"notes": ["A magnetic oxide or halide that has no gap here may be a false metal, whose orbitals can rearrange throughout the supercell once the hole lowers the symmetry, and so make the hole too cheap. A cell of 14 atoms gives the same cost within 0.1 eV, which shows no sign of such a rearrangement. It doesn't tell whether the real crystal has a gap.", "The remaining notes are on the crystal's structure and ground state.", "The crystal comes out as a metal with its U, which suits insulators: a U favours moments, and an order of charges or orbitals that would open a gap can be missed."]}, "run_times": {"this_property": ["r²SCAN+U single point, 2 runs (14 atoms, spin-polarised): 27 s (200 k-points) and 29 s (6×6×6 k-mesh) on 4 vCPUs (Intel Xeon).", "r²SCAN+U ΔSCF core-level binding energy from a ground state and a core-hole run, 2 runs (spin-polarised): 43 s (14 atoms, 200 k-points) and 3.1 min (56 atoms, 54 k-points) on 16 vCPUs.", "r²SCAN single point (14 atoms, 6×6×6 k-mesh, spin-polarised): 57 s on 4 vCPUs (Intel Xeon).", "r²SCAN ΔSCF core-level binding energy from a ground state and a core-hole run (56 atoms, 54 k-points, spin-polarised): 4.2 min on 16 vCPUs (AMD EPYC).", "Together these used 2.3 vCPU-hours."]}}